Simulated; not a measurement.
{"formula": "ZrSiSb2", "space_group": "Pm", "property": "plasma frequency and Fermi velocity", "method": {"name": "r²SCAN", "program": "The DFT code and BoltzTraP2 26.3.1", "known_error": "In our tests on 28 metals, its plasma frequencies missed the measured ones by 13% in the median and were mostly too high, most of all in the magnets Fe and FeSn, at 1.7 and 2.6 times the measured."}, "notes": ["BoltzTraP2 interpolated the bands from 12495 irreducible k-points. The sums over the Fermi surface are at 300 K, without spin–orbit coupling. The plasma frequency is Drude's, unscreened. All electrons are taken to have one mean free path λ, which isn't calculated. Correlations that make electrons heavier are left out."], "caution": "Some of these results are doubtful; see the notes after them.", "structure": {"cell": {"a": 4.172, "b": 3.971, "c": 5.812, "beta": 110.97}, "sites": [["Zr", "1a", 0, 0, 0], ["Si", "1b", 0.0851, 0.5, 0.3563], ["Sb", "1a", 0.6872, 0, 0.4192], ["Sb", "1b", 0.4161, 0.5, 0.8293]], "relaxed_in": "r²SCAN", "starting_structure": "a calculated one from the Alexandria database"}, "values": {"plasma_frequency_eV": 1.09, "rms_fermi_velocity_1e5_m_per_s": 5.04, "resistivity_times_mean_free_path_1e-16_ohm_m2": 224, "lowest_plasma_frequency_eV": 0.7, "highest_plasma_frequency_eV": 1.4, "resistivity_times_mean_free_path_along_best_axis_1e-16_ohm_m2": 150, "resistivity_times_mean_free_path_along_worst_axis_1e-16_ohm_m2": 423}, "ground_state": {"method": "r²SCAN", "program": "dft", "energy_above_hull_meV_per_atom": 56, "magnetic_order": "none"}, "notes_on_the_results": {"notes": ["The plasma frequency is 1.40 eV along b, 1.08 at 13° from a and 0.70 at 13° from the normal to the ab plane, with a root mean square of 1.09. On their own k-mesh, these sums have 0.041 states per eV and atom at the Fermi level.", "The resistivity times λ is 150 × 10⁻¹⁶ Ω m² along b, 228 at 10° from a and 423 at 10° from the normal to the ab plane, with a harmonic mean of 224.", "These figures aren't quite converged: between the two densest k-meshes that were used, the lowest, the middle and the highest plasma frequency differ by 0.00, 0.07 and 0.06 eV, and their root mean square by 4%.", "In this method it has few carriers, whose number rests on a slight overlap of the bands, so these figures are only rough."]}, "run_times": {"this_property": ["r²SCAN single point with band energies, 5 runs (4 atoms, 490 k-points): from 18 s to 30 s (both of those: bands at 320 k-points) on 4 vCPUs, summing to 2.1 min.", "r²SCAN single point with band energies, 8 runs (4 atoms, 490 k-points): from 8 s (bands at 638 k-points) to 24 s (bands at 3,124 k-points) on 16 vCPUs (AMD EPYC), summing to 2.8 min.", "BoltzTraP2, band interpolation and Boltzmann transport, 3 runs (4 atoms, 3 bands): from 4 s (248 irreducible k-points) to 11 s (1,665 irreducible k-points) on 4 vCPUs (AMD EPYC), summing to 21 s.", "BoltzTraP2, band interpolation and Boltzmann transport, 2 runs (4 atoms, 3 bands): 45 s (4,558 irreducible k-points) and 6.7 min (12,495 irreducible k-points) on 32 vCPUs (AMD EPYC).", "Together these used 4.9 vCPU-hours."]}}